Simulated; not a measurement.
{"formula": "CrMn3Ni12", "space_group": "P4/mmm", "property": "orbital make-up of the electronic states", "method": {"name": "r²SCAN, with Löwdin's projections of the states", "program": "our DFT code", "known_error": "In our tests on 61 crystals, our DFT code and VASP agreed within 0.05 eV on a centre and 1 point on a share nine times in ten, but another choice of orbitals often changes a share by 10 to 60% of itself, and typically moves a centre by 0.1 eV, or by 0.3 for an early metal's d and 0.7 for a metal's p."}, "notes": ["Our DFT code projects the states on free atoms' orbitals, made orthogonal by Löwdin's method, and our own script averages over energy, so counts and shares are approximate.", "A shell's centre is the mean energy of the middle 80% of its filled states, over all its element's atoms, and its marks are the means around their 10% and 90% points. Its count includes its share of the bonds, so a formally empty shell has one too.", "Energies are from the Fermi level, and states are counted down to −12 eV, or −17 for Cr 3d. A shell may have gaps between its marks, so its centre is a mean and needn't be a level. Weight in a distant band can pull a mark far out, and the centre too.", "Densities of states are of both spins, and are converged to about 5%, except beside narrow peaks and in dips. Those at the Fermi level are averaged over about 0.1 eV, so beside a steep edge they take in its tail.", "The rest of the states lies in shells that aren't named, such as most elements' outer s, or in no orbital, as between the atoms. Most metals' empty p shells aren't projected on, so their neighbours' counts and shares take in part of that weight.", "The remaining notes are on the crystal's structure and ground state.", "r²SCAN puts the magnetic metals Cr, Fe and Co too low in energy beside many of their compounds, so one that has been made can seem unstable, most of all where that element is among its competing phases.", "r²SCAN can give a metal moments that are too large, or that the real one lacks, and can choose the wrong order."], "structure": {"cell": {"a": 3.54, "c": 14.176}, "sites": [["Cr", "1a", 0, 0, 0], ["Mn", "1b", 0, 0, 0.5], ["Mn", "2g", 0, 0, 0.2499], ["Ni", "1c", 0.5, 0.5, 0], ["Ni", "1d", 0.5, 0.5, 0.5], ["Ni", "2h", 0.5, 0.5, 0.249], ["Ni", "4i", 0, 0.5, 0.1235], ["Ni", "4i", 0, 0.5, 0.3746]], "relaxed_in": "r²SCAN", "starting_structure": "a calculated one from the Alexandria database"}, "values": {"filled_shells": {"Cr 3d": {"electrons_per_atom": 5.2, "centre_eV": -2.14, "lower_mark_eV": -4.6, "upper_mark_eV": -0.3}, "Mn 3d": {"electrons_per_atom": 5.7, "centre_eV": -2.54, "lower_mark_eV": -4.6, "upper_mark_eV": -0.7}, "Ni 3d": {"electrons_per_atom": 8.8, "centre_eV": -2.16, "lower_mark_eV": -4.0, "upper_mark_eV": -0.8}}, "states_at_the_fermi_level_per_eV_per_atom": 0.58, "mean_states_per_eV_per_atom_in_ranges_from_the_fermi_level": {"−1.5 to 0 eV": 1.88, "−0.3 to 0 eV": 0.66, "0 to 0.3 eV": 0.65, "0 to 1.5 eV": 0.43}, "shares_at_the_fermi_level_percent": {"Ni 3d": 67, "Cr 3d": 13, "Mn 3d": 6, "the rest": 14}, "states_at_the_fermi_level_per_eV_per_atom_of_its_element": {"Cr 3d": 1.21, "Mn 3d": 0.19, "Ni 3d": 0.52}}, "ground_state": {"method": "r²SCAN", "program": "our DFT code", "energy_above_hull_meV_per_atom": 8, "magnetic_order": "ferromagnetic"}, "notes_on_the_results": {"notes": ["Within 1.5 eV of the Fermi level the density of states, per eV and atom and averaged over about 0.1 eV, is highest (2.76) at −0.95 eV. Within 1.5 eV of the Fermi level it is lowest (0.15) at +1.05 eV."]}, "run_times": {"this_property": ["Our DFT code, r²SCAN single point with density of states (16 atoms, 300 k-points, 1,805-point k-mesh for the density of states, spin-polarised): 92 s on 16 vCPUs (AMD EPYC)."]}}